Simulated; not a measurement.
{"formula": "BaSn2S5", "space_group": "Pccn", "property": "surface energy and band edges", "of": {"face": "(0 0 1)", "termination": "Ba, with 3 S at 0.52 Å beneath it as cut"}, "method": {"name": "r²SCAN+rVV10 on a slab, with HSE06 for the band edges that are marked so", "program": "dft", "known_error": "In our tests on ten faces, ionisation energies were on average 0.4 eV off in HSE06 and 0.8 in r²SCAN, and up to 1.1 and 1.7 too low (MgO), and seven faces' affinities 0.3 and 0.4 eV off on average, and up to 0.9 and 1.2; the surface energy is untested."}, "notes": ["The cut breaks 11.2 Ba–S (3.20 to 3.54 Å) bonds per nm², for the two new faces together.", "The slab is bare and stoichiometric. A learned potential (PET-OMat) chose its cut and starting positions, from which r²SCAN+rVV10 relaxed it, with its middle held. A reconstruction may have been missed.", "The values leave out spin–orbit coupling.", "The remaining notes are on the crystal's structure and ground state.", "The gap in r²SCAN+rVV10 is typically 20 to 30% too narrow, by our tests."], "values": {"surface_energy_J_per_m2": 0.39, "ionisation_energy_eV": 5.53, "electron_affinity_eV": 3.57, "ionisation_energy_hse06_eV": 5.87, "electron_affinity_hse06_eV": 3.37, "gap_at_face_eV": 1.97, "tensile_surface_stress_averaged_over_directions_N_per_m": 0.1, "outer_atoms_move_out_from_slab_middle_A": {"Ba": -0.49}}, "structure": {"cell": {"a": 6.673, "b": 10.693, "c": 11.352}, "sites": [["Ba", "4c", 0.25, 0.25, 0.1979], ["Sn", "8e", 0.2463, 0.5597, 0.4716], ["S", "4d", 0.25, 0.75, 0.3438], ["S", "8e", 0.0499, 0.5287, 0.6505], ["S", "8e", 0.0708, 0.1357, 0.4364]], "relaxed_in": "r²SCAN+rVV10", "starting_structure": "a measured one from the Crystallography Open Database", "slab": {"atoms": 64, "thickness_A": 22.7, "surface_cell": {"a": 6.67, "b": 10.69, "gamma": 90.0}}}, "ground_state": {"method": "r²SCAN+rVV10", "program": "dft", "energy_above_hull_meV_per_atom": 6, "magnetic_order": "none"}, "run_times": {"this_property": ["The learned potential PET-OMat, first guess at the structure, which DFT may not use (32 atoms): 11 s on 4 vCPUs (Intel Xeon).", "The learned potential PET-OMat, screening and relaxations of candidate slabs, 3 runs (at most 128 atoms): from 94 s (1 face) to 10 min (13 faces) on 16 vCPUs (AMD EPYC), summing to 14 min.", "r²SCAN+rVV10 relaxation in a fixed cell, 8 runs (6 k-points, cell with vacuum): from 23 s (32 atoms, 6 steps) to 2.0 min (96 atoms, 8 steps) on 16 vCPUs (AMD EPYC), summing to 6.7 min.", "r²SCAN+rVV10 single point, 6 runs (32 atoms): from 26 s (18 k-points) to 44 s (6 k-points, cell with vacuum) on 4 vCPUs, summing to 3.4 min.", "r²SCAN+rVV10 single point, 13 runs: from 10 s (32 atoms, 24 k-points) to 3.4 min (64 atoms, 45 k-points, cell with vacuum) on 16 vCPUs (AMD EPYC), summing to 9.0 min.", "r²SCAN+rVV10 single point with band energies, 5 runs: from 9 s (32 atoms, 18 k-points, bands at 1 k-point) to 2.7 min (96 atoms, 6 k-points, bands at 14 k-points, cell with vacuum) on 16 vCPUs (AMD EPYC), summing to 6.8 min.", "r²SCAN+rVV10 single point with band energies (32 atoms, 12 k-points, bands at 1 k-point): 23 s on 4 vCPUs (Intel Xeon).", "HSE06 single point with band energies (32 atoms, 12 k-points, bands at 3 k-points): 34 s on 32 vCPUs (AMD EPYC).", "HSE06 single point, 4 runs (cell with vacuum): from 46 s (32 atoms, 4 k-points) to 79 s (64 atoms, 2 k-points) on 16 vCPUs (AMD EPYC), summing to 4.0 min.", "Together these used 11 vCPU-hours.", "These runs were for 5 cuts of its faces together."]}}